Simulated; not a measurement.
{"film": "amorphous Zr₂Al₂O₇", "guest": "Ba", "method": "Plane-wave PAW DFT in our DFT code, at Γ, in fixed periodic cells with one added atom of the guest. Many starts were proposed by a learned potential, and r²SCAN found every structure here, with a cutoff of 330 eV, coarse grids and a held total spin. Energies are single points at those structures, with a free spin and the program's search for lower electronic states, in r²SCAN, r²SCAN+rVV10 and PBEsol at 570 eV, and in HSE06 and DD-PBE0 at 510 eV. (The cutoffs are smooth, and the program's warnings quote their upper ends, 10% higher.) Another method may prefer another site, spin or path than r²SCAN's. DD-PBE0 is PBE0 with 1/ε∞ of exact exchange, here 0.26. A full shell with a wide gap was tested for a magnetic state only in r²SCAN. There is no spin–orbit coupling, and no thermal or zero-point term. A cell's highest filled and lowest empty Kohn–Sham levels are given where they lie at the guest, shifted for its images, which can put them outside the gap.", "cells": "The film is modelled by 6 periodic cells, with no surface, which were chosen from 8 for a low energy and a wide gap. First the learned potential PET-MAD-S 1.6 quenched them from the melt at a median rate of about 60 K/ps, with springs to keep hot anions from pairing. r²SCAN, in an earlier build of our DFT code, then aged each by keeping whichever of over 100 local disturbances lowered it, and r²SCAN+rVV10 relaxed it to zero stress. This record uses 2 of them.", "check_against_measurements": "We found no measured energy of solution or charge level to check these against. Ten ions' bonds in silica, two silicate glasses and As₂Se₃ were a mean of 3.7% from those in X-ray absorption, and mostly too long, which missed our mark of 3%. The measured ions have compensating charges nearby, which these lack, and six are in a glass of another composition.", "known_errors": "Cells scatter by a median 0.14 eV, and in 10 trials another seed's first search moved the stablest energy by a mean of 0.15 eV (each about 6% of a typical one), and at worst by 0.65 eV. In cells four times as large, 9 energies at charge +1 moved by a mean of 0.02 eV (about 1%), 16 at +2 by 0.10 eV (2%), and 10 at higher charges by 0.25 eV (5%), and at worst by 0.53 eV. About a tenth of charged sites have a potential that is centred away from the guest, and can be further off. VASP's r²SCAN, at the same structures, differed from 21 energies of solution by a mean of 0.04 eV (1.5%). A search twice as hard found a site over 0.1 eV lower for 16 of 81 charges, and ended that much higher for 3. Real films have rarer and deeper sites, and other defects, than a few small cells do, and their density may differ.", "film_alone": {"atoms_in_a_cell": {"Al": 20, "O": 70, "Zr": 20}, "density_g_per_cm3": 4.74, "r²SCAN_permittivity_at_Γ_as_a_median_of_three_cells": {"static": 15.85, "optical": 3.91}, "gap_at_Γ_eV": {"r²SCAN": 4.27, "r²SCAN+rVV10": 4.26, "PBEsol": 3.74, "HSE06": 5.4, "DD-PBE0": 6.26}}, "definitions": "An energy of solution is that of moving one atom from its own crystal (bcc Ba, relaxed in each semilocal method on a dense mesh), or from the vacuum, to the lowest site found in a cell. Any electrons go to or from the middle of that method's gap. A real contact sets another Fermi level, and each eV higher adds the charge × 1 eV, so a negative energy needn't mean that the metal dissolves. A charge is the whole cell's, and needn't be the guest's oxidation state. Its images are corrected by Kumagai and Oba's scheme. Charges from 0 to +2 were tried. A learned potential relaxed over 100 starts in a cell, in its voids and its bonds, and at each charge r²SCAN relaxed the lowest few and some others. In cell 1 r²SCAN also started from low sites found there for Sr and Pb. In cell 2 r²SCAN also started from low sites found there for Sr. The guest replaces no atom, so a slow reaction with the film could end lower. A charge has values only if r²SCAN leaves no loose electron, hole or spin in the film in at least half of the cells, though the film's own bonds may take up or give a pair of electrons. A level under 0 or over the gap lies in a band. Two of the film's atoms count as bonded up to 0.33 Å over their covalent radii's sum, unless both are Si, Ge, B or P and they share two or more N, O or C neighbours. A bond is listed as broken or made only if their distance also changes by over 0.5 Å, and a metal's contacts with metals, Si or Ge aren't listed.", "stablest_charge_at_mid-gap": {"r²SCAN": "+2", "r²SCAN+rVV10": "+2", "PBEsol": "+2", "HSE06": "+2", "DD-PBE0": "+2"}, "references'_moments_μB": {"an_atom_of_its_crystal": {"r²SCAN": 0.0, "r²SCAN+rVV10": 0.1, "PBEsol": 0.0}}, "mean_charge_levels_over_the_valence_edge_eV": {"r²SCAN": {"+1/0": 3.39}, "r²SCAN+rVV10": {"+1/0": 3.38}, "PBEsol": {"+2/+1": 2.93, "+1/0": 2.95}, "HSE06": {"+2/+1": 4.07, "+1/0": 4.18}, "DD-PBE0": {"+2/+1": 4.54, "+1/0": 4.65}}, "methods_agree_on": {"the_stablest_charge": true, "the_sign_from_its_crystal": true, "the_sign_from_the_free_atom": true}, "by_charge": {"0": {"mean_from_its_crystal_eV": {"r²SCAN": -0.31, "r²SCAN+rVV10": -0.7, "PBEsol": -0.8}, "mean_from_the_free_atom_eV": {"r²SCAN": -2.32, "r²SCAN+rVV10": -2.9, "PBEsol": -2.91, "HSE06": -1.82, "DD-PBE0": -1.84}, "r²SCAN_lowest_sites": {"cell 1": {"from_its_crystal_eV": 0.19, "film's_bonds_changed": {"broken": {"Al–O": 6, "Zr–O": 14}, "made": {"Al–O": 16, "Zr–O": 16}}, "guest's_Bader_charge_e": 1.54, "cell's_moment_μB": 0, "atoms_within_3.6_Å_of_the_guest_xyz": "O 1.40 -1.31 -1.58; O -2.18 1.46 0.42; O -0.91 1.37 -2.08; O -2.15 -1.59 0.02; O 0.55 -2.42 1.05; O 0.17 1.61 2.32; O 0.37 2.82 0.02; Al 1.52 -2.74 -0.48; Zr 2.25 1.90 1.25; O 2.48 -0.26 2.06; O -0.33 -1.10 3.05; Al -0.90 2.79 1.47; O 3.21 0.54 -0.59; Al -2.65 1.59 -1.41; Zr -1.75 -2.30 1.85; O 0.03 -3.34 -1.34"}, "cell 2": {"from_its_crystal_eV": -0.8, "film's_bonds_changed": {"broken": {"Al–O": 3, "Zr–O": 4}, "made": {"Al–O": 5, "Zr–O": 4}}, "neighbours_Å": "O 2.48, O 2.60, O 2.62, O 2.65, O 2.69, O 2.82, O 2.83, O 2.94, O 3.04", "guest's_Bader_charge_e": 1.55, "cell's_moment_μB": 0}}}, "+1": {"mean_from_its_crystal_eV": {"r²SCAN": -1.56, "r²SCAN+rVV10": -1.96, "PBEsol": -1.88}, "mean_from_the_free_atom_eV": {"r²SCAN": -3.58, "r²SCAN+rVV10": -4.16, "PBEsol": -4.0, "HSE06": -3.3, "DD-PBE0": -3.36}, "r²SCAN_lowest_sites": {"cell 1": {"from_its_crystal_eV": -1.06, "charge_correction_in_that_eV": 0.07, "film's_bonds_changed": {"broken": {"Al–O": 6, "Zr–O": 13}, "made": {"Al–O": 16, "Zr–O": 16}}, "guest's_Bader_charge_e": 1.56, "cell's_moment_μB": 1.0, "guest's_Hirshfeld_moment_μB": 0.05, "highest_filled_level": {"over_the_film's_valence_edge_eV": 2.51, "share_on_the_guest": 0.03}, "atoms_within_3.6_Å_of_the_guest_xyz": "O 1.49 -1.25 -1.52; O -2.11 -1.55 0.08; O -0.83 1.43 -2.04; O -2.11 1.53 0.46; O 0.63 -2.36 1.10; O 0.25 1.61 2.31; O 0.48 2.85 0.07; Al 1.60 -2.69 -0.42; Zr 2.27 1.89 1.30; O 2.53 -0.19 2.09; Al -0.82 2.82 1.50; O -0.27 -1.06 3.11; Al -2.57 1.66 -1.39; O 3.27 0.61 -0.52; Zr -1.68 -2.26 1.91; O 0.11 -3.28 -1.28"}, "cell 2": {"from_its_crystal_eV": -2.07, "charge_correction_in_that_eV": 0.18, "film's_bonds_changed": {"broken": {"Al–O": 3, "Zr–O": 4}, "made": {"Al–O": 5, "Zr–O": 4}}, "neighbours_Å": "O 2.48, O 2.60, O 2.63, O 2.65, O 2.67, O 2.80, O 2.82, O 3.00, O 3.01", "guest's_Bader_charge_e": 1.56, "cell's_moment_μB": 1.0, "atoms_within_3.6_Å_of_the_guest_xyz": "O -1.52 1.54 1.23; O -0.80 -2.34 -0.77; O 1.82 -0.22 1.89; O -0.21 2.34 -1.23; O -0.97 -1.01 2.28; O 2.36 1.50 -0.14; O -2.74 -0.63 -0.07; O -0.77 0.21 -2.90; O 1.69 -0.35 -2.46; Zr 0.32 -1.89 -2.50; Al -1.01 3.02 0.38; O 0.82 3.12 0.82; Zr -2.70 0.31 2.08; Al 3.08 -1.19 1.17; Al 1.61 3.01 -0.90; Al 0.79 1.08 -3.30"}}}, "+2": {"mean_from_its_crystal_eV": {"r²SCAN+rVV10": -3.06, "PBEsol": -2.95}, "mean_from_the_free_atom_eV": {"r²SCAN+rVV10": -5.26, "PBEsol": -5.06, "HSE06": -4.68, "DD-PBE0": -4.77}, "r²SCAN_lowest_sites": {"cell 1": {"charge_correction_in_that_eV": 0.39, "film's_bonds_changed": {"broken": {"Al–O": 11, "Zr–O": 14}, "made": {"Al–O": 18, "Zr–O": 19}}, "neighbours_Å": "O 2.56, O 2.71, O 2.75, O 2.79, O 2.83, O 2.89, O 2.92, O 2.92, O 3.34", "guest's_Bader_charge_e": 1.59, "cell's_moment_μB": 0}, "cell 2": {"from_its_crystal_eV": -3.22, "charge_correction_in_that_eV": 0.52, "film's_bonds_changed": {"broken": {"Al–O": 13, "Zr–O": 20}, "made": {"Al–O": 15, "Zr–O": 16}}, "guest's_Bader_charge_e": 1.59, "cell's_moment_μB": 0, "atoms_within_3.6_Å_of_the_guest_xyz": "O -0.50 0.33 -2.58; O 0.88 -2.50 -0.17; O 1.39 -1.17 1.94; O -0.01 0.94 2.50; O 2.14 -0.44 -1.62; O 0.13 2.64 0.75; O 2.49 1.10 0.87; O -1.54 -2.11 1.16; O -1.35 -2.02 -1.59; O -2.56 1.15 1.09; Al -1.25 2.12 1.92; Al -1.02 2.05 -2.36; Al 2.49 -2.05 -0.75; O 0.64 2.56 -2.01; Al 2.92 -0.32 1.86; Zr 0.47 -2.93 1.88"}}}}, "doubts": ["Some of these results are doubtful; see the notes after them."], "notes_on_the_results": {"doubts": ["At charge 0 in cell 2, in r²SCAN, r²SCAN+rVV10, PBEsol, HSE06 and DD-PBE0, an electron lies in the film, away from the guest.", "At charge +1 in cell 2, in r²SCAN, r²SCAN+rVV10, PBEsol, HSE06 and DD-PBE0, an electron lies in the film, away from the guest.", "At charge +2, the cells' sites rank quite differently in HSE06 and DD-PBE0 than in r²SCAN, so the mean there is probably too high, and its levels unsure."]}, "run_times": ["the guest's starting places, by geometry alone, 2 runs: 7 to 8 s each on 4 vCPUs (AMD EPYC 9755).", "relaxations with a learned potential, and not DFT, 12 runs (111 atoms): 5 to 28 s each on one shared H100.", "relaxations at each charge, in r²SCAN at the searches' cutoff, in our DFT code, 2 runs (111 atoms): 43 to 57 s each on one H100.", "relaxations at each charge, in r²SCAN at the searches' cutoff, in our DFT code, 8 runs (111 atoms): 34 to 253 s each on 4 vCPUs (AMD EPYC 9755).", "relaxations of the film with the guest taken out, in r²SCAN at the searches' cutoff, in our DFT code, 4 runs (110 atoms): 140 to 333 s each on 4 vCPUs (AMD EPYC 9755).", "single points in r²SCAN, with the search for lower states, in our DFT code, 4 runs (110 atoms): 136 to 279 s each on 8 vCPUs (AMD EPYC 9755).", "single points in r²SCAN, then r²SCAN+rVV10, then PBEsol, with the search for lower states, in our DFT code, 8 runs (110 to 111 atoms): 90 to 385 s each on 8 vCPUs (AMD EPYC, AMD EPYC 9755).", "single points in HSE06, then DD-PBE0, with the search for lower states, in our DFT code, 2 runs (110 atoms): 14 to 20 s each on one H200.", "single points in HSE06, then DD-PBE0, with the search for lower states, in our DFT code, 6 runs (111 atoms): 15 to 40 s each on one H100.", "the free atom in r²SCAN, in our DFT code (1 atoms): 441 s on 8 vCPUs (AMD EPYC).", "the free atom in r²SCAN+rVV10, in our DFT code (1 atoms): 303 s on 8 vCPUs (AMD EPYC).", "the free atom in PBEsol, in our DFT code (1 atoms): 15 s on 8 vCPUs (AMD EPYC).", "the free atom in HSE06, in our DFT code (1 atoms): 33 s on 8 vCPUs (AMD EPYC).", "the free atom in DD-PBE0, in our DFT code (1 atoms): 50 s on 8 vCPUs (AMD EPYC 9755).", "the guest's own crystal, relaxed in r²SCAN, in our DFT code (1 atoms): 53 s on 8 vCPUs (AMD EPYC).", "the guest's own crystal, relaxed in r²SCAN+rVV10, in our DFT code (1 atoms): 241 s on 8 vCPUs (AMD EPYC).", "the guest's own crystal, relaxed in PBEsol, in our DFT code (1 atoms): 17 s on 8 vCPUs (AMD EPYC)."]}